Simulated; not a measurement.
{"formula": "Mn4GeS8", "space_group": "R-3m", "property": "orbital make-up of the electronic states", "method": {"name": "r²SCAN, with Löwdin's projections of the states", "program": "our DFT code", "known_error": "In our tests on 61 crystals, our DFT code and VASP agreed within 0.05 eV on a centre and 1 point on a share nine times in ten, but another choice of orbitals often changes a share by 10 to 60% of itself, and typically moves a centre by 0.1 eV, or by 0.3 for an early metal's d and 0.7 for a metal's p."}, "notes": ["Our DFT code projects the states on free atoms' orbitals, made orthogonal by Löwdin's method, and our own script averages over energy, so counts and shares are approximate.", "A shell's centre is the mean energy of the middle 80% of its filled states, over all its element's atoms, and its marks are the means around their 10% and 90% points. Its count includes its share of the bonds, so a formally empty shell has one too.", "Energies are from the Fermi level, and states are counted down to −12 eV, or −17 for Ge 4s, Ge 4p and S 3p. A shell may have gaps between its marks, so its centre is a mean and needn't be a level. Weight in a distant band can pull a mark far out, and the centre too.", "Densities of states are of both spins, and are converged to about 5%, except beside narrow peaks and in dips. Those at the Fermi level are averaged over about 0.1 eV, so beside a steep edge they take in its tail.", "The rest of the states lies in shells that aren't named, such as most elements' outer s, or in no orbital, as between the atoms. Most metals' empty p shells aren't projected on, so their neighbours' counts and shares take in part of that weight.", "The remaining notes are on the crystal's structure and ground state.", "Without a U, r²SCAN can turn an insulating sulfide or selenide with moments into a metal, as r²SCAN did GaV₄S₈ in our tests, though most such metals had no gap in HSE06 either.", "r²SCAN can give a metal moments that are too large, or that the real one lacks, and can choose the wrong order."], "caution": "The crystal's structure or ground state is in some doubt; see the notes after the results.", "values": {"filled_shells": {"Mn 3d": {"electrons_per_atom": 5.3, "centre_eV": -3.85, "lower_mark_eV": -5.4, "upper_mark_eV": -2.0}, "Ge 4s": {"electrons_per_atom": 1.7, "centre_eV": -7.7, "lower_mark_eV": -14.4, "upper_mark_eV": -1.0}, "Ge 4p": {"electrons_per_atom": 1.9, "centre_eV": null, "lower_mark_eV": null, "upper_mark_eV": -2.2}, "S 3p": {"electrons_per_atom": 4.6, "centre_eV": -3.71, "lower_mark_eV": -6.0, "upper_mark_eV": -1.5}}, "states_at_the_fermi_level_per_eV_per_atom": 0.39, "mean_states_per_eV_per_atom_in_ranges_from_the_fermi_level": {"−1.5 to 0 eV": 0.29, "−0.3 to 0 eV": 0.27, "0 to 0.3 eV": 0.34, "0 to 1.5 eV": 0.68}, "shares_at_the_fermi_level_percent": {"S 3p": 57, "Mn 3d": 32, "Ge 4s": 3, "Ge 4p": 2, "the rest": 6}, "states_at_the_fermi_level_per_eV_per_atom_of_its_element": {"Mn 3d": 0.41, "Ge 4s": 0.17, "Ge 4p": 0.089, "S 3p": 0.36}}, "structure": {"cell": {"a": 6.942, "c": 17.855}, "sites": [["Mn", "3a", 0, 0, 0], ["Mn", "9e", 0.5, 0, 0], ["Ge", "3b", 0, 0, 0.5], ["S", "6c", 0, 0, 0.2615], ["S", "18h", 0.1615, 0.8385, 0.5908]], "relaxed_in": "r²SCAN", "starting_structure": "a calculated one from the Alexandria database"}, "ground_state": {"method": "r²SCAN", "program": "our DFT code", "energy_above_hull_meV_per_atom": 79, "magnetic_order": "ferromagnetic"}, "notes_on_the_results": {"notes": ["Part of Ge 4p lies far down, among the s bands, which pull its lower mark down to −14.0 eV, and can pull its centre too, which comes out at −6.95 eV, so neither is given as a value.", "Within 1.5 eV of the Fermi level the density of states, per eV and atom and averaged over about 0.1 eV, is highest (1.09) at +1.45 eV. Within 1.5 eV of the Fermi level it is lowest (0.11) at −0.50 eV.", "The remaining notes are on the crystal's structure and ground state.", "Another structure of this formula, one built by analogy in space group F222, lies 10 meV per atom below the crystal.", "The Mn ions lie on a symmetry axis and, by a rough count from the net moment, may have their d level partly filled, and no run started from a Jahn–Teller distortion that alternates from ion to ion. So r²SCAN could have missed a gap that needs such a distortion, or an order of the orbitals or charges."]}, "run_times": {"this_property": ["Our DFT code, r²SCAN single point with density of states (13 atoms, 6×6×6 k-mesh, 12×12×12 k-mesh for the density of states, spin-polarised): 54 s on 16 vCPUs (AMD EPYC)."]}}